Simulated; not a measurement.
{"formula": "ZnSnP2", "space_group": "I-42d", "property": "relaxed structure and ground state", "method": {"name": "revPBE", "program": "dft", "in_general": "The crystal is relaxed with density functional theory in a plane-wave PAW code, using revPBE, a GGA functional, with spin. DFT starts from a learned potential's guess (PET-MAD or PET-OMat) where that lies near the starting structure, and from the starting structure too where the guess goes far. A few collinear magnetic orders are tried wherever a moment survives, and the relaxation keeps the starting symmetry unless such an order lowers it. All this is at 0 K, for perfectly ordered crystals, without zero-point energy, spin–orbit coupling, a Hubbard U or long-range dispersion forces."}, "values": {"volume_Å3_per_atom": 23.74, "density_g_per_cm3": 4.3, "formation_energy_eV_per_atom": -0.209, "band_gap_eV": 0.67, "least_direct_gap_eV": 0.67, "magnetic_order": "none"}, "structure": {"cell": {"a": 5.744, "c": 11.509}, "sites": [["Zn", "4a", 0, 0, 0], ["Sn", "4b", 0, 0, 0.5], ["P", "8d", 0.2293, 0.25, 0.125]], "relaxed_in": "revPBE", "starting_structure": "a calculated one from the Materials Project", "before_relaxation": {"space_group": "I-42d", "cell": {"a": 5.648, "c": 11.324}, "sites": [["Zn", "4a", 0, 0, 0], ["Sn", "4b", 0, 0, 0.5], ["P", "8d", 0.2286, 0.25, 0.125]]}}, "notes_on_the_results": {"notes": ["Relaxed ZnSnP₂: space group I-42d, 8 atoms in the primitive cell, 23.74 Å³ per atom, 4.30 g/cm³", "Neighbours: Zn has 4 P at 2.42 Å [ZnP₄ tetrahedron]. Sn has 4 P at 2.56 Å [SnP₄ tetrahedron]. P has 2 Zn at 2.42 Å and 2 Sn at 2.56 Å.", "Formation energy: −0.209 eV per atom, from hcp Zn (space group P6_3/mmc), grey Sn (space group Fd-3m) and black P (space group Cmce; measured enthalpies start from red P or else from white P, which lies higher).", "Magnetism: no moments survive from a start with parallel spins.", "Band gap (revPBE): 0.67 eV, direct, at Γ."]}, "run_times": {"this_calculation": ["revPBE single point, 3 runs (8 atoms): from 4 s (256 k-points) to 9 s (75 k-points, spin-polarised) on 4 vCPUs (AMD EPYC), summing to 18 s.", "revPBE relaxation (8 atoms, 5×5×5 k-mesh, 5 steps): 16 s on 4 vCPUs (AMD EPYC).", "revPBE single point with band energies, 2 runs (8 atoms, 147 k-points): 9 s (bands at 3 k-points) and 12 s (bands at 70 k-points) on 4 vCPUs.", "Together these used 3.7 vCPU-minutes."]}}